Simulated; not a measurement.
{"formula": "SrVO3", "space_group": "Pm-3m", "property": "phonon-limited electrical resistivity", "method": {"name": "An attempt at harmonic phonons and their coupling to each spin's electrons by linear response in PBEsol, without spin–orbit coupling, and then at the Boltzmann equation with the spins held as they came out, whose result our own script scales to the converged plasma energies", "program": "dft", "known_error": "It leaves out magnons and disorder of the spins, and in our tests it gave 0.24 to 0.79 times the measured resistivities of seven magnets that are ordered at 300 K, and Fe's current a polarisation of 21%, against 77% measured in a film (arXiv:2412.20531). Those runs had passed the checks that this one failed."}, "notes": ["Magnons and disorder of the spins are left out. They add to the resistivity and mix the two spins' currents, the more so the nearer the ordering temperature is, which isn't calculated here.", "These numbers are for spins that are held in order, which can itself make directions differ. If the real crystal orders only below 300 K, or not at all, then at 300 K its current isn't polarised, and any disordered moments may scatter more than the phonons do.", "It's in PBEsol since the DFT code's linear response in r²SCAN doesn't take magnets.", "The remaining notes are on the crystal's structure and ground state.", "Without a U, r²SCAN can turn an insulating oxide or halide with moments into a metal.", "r²SCAN can give a metal moments that are too large, or that the real one lacks, and can choose the wrong order."], "caution": "Some of these results are doubtful; see the notes after them.", "structure": {"cell": {"a": 3.841}, "sites": [["Sr", "1a", 0, 0, 0], ["V", "1b", 0.5, 0.5, 0.5], ["O", "3c", 0, 0.5, 0.5]], "relaxed_in": "r²SCAN", "starting_structure": "a measured one from the Crystallography Open Database"}, "values": {"resistivity_300K_microohm_cm": null}, "measured": ["The measured resistivity is 26 μΩ cm, at 300 K, on a single crystal (quoted by Oka et al., arXiv:1512.03588, 2015).", "A measured resistivity includes scattering by defects, and in a magnet by spins."], "ground_state": {"method": "r²SCAN", "program": "dft", "energy_above_hull_meV_per_atom": 0, "magnetic_order": "ferromagnetic"}, "notes_on_the_results": {"notes": ["No value is given. PBEsol loses or turns 83% of its moments, so the response would be of another state than the ground state's.", "Its moments change by 100% with the smearing and k-points of the linear response, so they are too fragile for it. The run's numbers follow all the same. They may be far off.", "The DFT code relaxed the crystal again in PBEsol, starting from the ground state's magnetic order, where its volume is 2.4% smaller. The moments within its atoms' spheres are 84% smaller than the ground state's, and its net moment is 0.19 μB per formula unit, against the ground state's 1.00. Linear response gave its harmonic phonons and their coupling to each spin's electrons, on a mesh that stands for a supercell 13 Å wide.", "With the spins held as they came out, the Boltzmann equation gives a perfect crystal 12.1 μΩ cm from phonons at 300 K. The mean free path, weighted by the current, is 11.5 nm.", "Carriers, in PBEsol: those of each spin have a plasma energy of 3.04 eV and 0.16 states per eV per atom, with λ = 0.20 and λ_tr = 0.25. λ_tr counts each collision by how much it turns the current.", "The two spins conduct alike along every direction, so the current isn't polarised.", "By Drude's formula, the resistivity is scaled from the plasma energies on the Fermi surface's mesh to the converged ones. On half as many points along each axis of that mesh, it differs by 1%. For any spin that carries much of the current, the full mesh's density of states is within 3% of the converged one. The phonons' own mesh wasn't refined.", "The remaining notes are on the crystal's structure and ground state.", "The V ions lie on a symmetry axis and, by a rough count from the net moment, may have their d level partly filled, and no run started from a Jahn–Teller distortion that alternates from ion to ion. So r²SCAN could have missed a gap that needs such a distortion, or an order of the orbitals or charges."]}, "run_times": {"this_property": ["PBEsol single point, 2 runs (5 atoms, spin-polarised): 2 s (256 k-points) and 5 s (1,458 k-points) on 4 vCPUs (Intel Xeon).", "PBEsol relaxation (5 atoms, 686 k-points, spin-polarised, 5 steps): 9 s on 4 vCPUs (Intel Xeon).", "PBEsol DFPT electron–phonon coupling with its ground state and Boltzmann resistivity (5 atoms, 864 k-points, 32-point q-mesh, 16,384-point fine k- and q-mesh, spin-polarised): 11 min on 16 vCPUs (Intel Xeon).", "Together these used 3.0 vCPU-hours."]}}